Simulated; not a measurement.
{"formula": "CaSnS3", "space_group": "Pnma", "property": "relaxed structure and formation energy", "method": {"name": "r²SCAN", "program": "dft", "known_error": "On compounds other than oxides and halides in our tests, it missed measured formation enthalpies by 0.06 eV per atom and volumes by 1.6% on average. Its competing phases and elements may have used any of our builds. Put on one zero, their energies agreed within 0.13 meV per atom in nine of ten, but about one magnetic run in fifty ended in another state."}, "notes": ["A learned potential took the relaxation's first steps, and DFT finished it. No distortion of lower symmetry was looked for, except any that an order of spins or orbitals brings, so the crystal may be unstable against one.", "The values with spin–orbit coupling rest on a further run, with no atom moved. All the others leave it out.", "The hull is built from a list of measured and predicted phases of these elements, in the same method. Most of those were relaxed by a learned potential and then loosely by DFT, which in a few left the potential's cell as it was.", "A label such as S1 counts that element's sites, in the structure's order.", "The formation energy is relative to fcc Ca, grey Sn and orthorhombic S₈.", "The relaxed crystal is itself among the listed phases, one from the Materials Project.", "The gap in r²SCAN is typically 20 to 30% too narrow, by our tests."], "values": {"formation_energy_eV_per_atom": -1.217, "energy_above_hull_meV_per_atom": 62, "cohesive_energy_eV_per_atom": 4.06, "band_gap_eV": 1.13, "gap_is_direct": false, "least_direct_gap_eV": 1.42, "density_g_per_cm3": 3.9, "volume_Å3_per_atom": 21.71, "magnetic_order": "none", "formation_energy_with_spin_orbit_eV_per_atom": -1.214, "band_gap_with_spin_orbit_eV": 1.13, "least_direct_gap_with_spin_orbit_eV": 1.41, "dimensions_of_bonding": 3, "is_polar": false, "nearest_neighbours_Å": {"Sn–S": 2.46, "Ca–S": 2.94}, "neighbours": {"Ca": "9 S (8 at 2.94 to 3.16 and 1 at 3.69 Å)", "Sn": "6 S (1 at 2.46, 2 at 2.57 and 3 at 2.60 Å) [SnS₆ octahedron, angles 85 to 96°]", "S1": "1 Sn at 2.46 Å and 4 Ca (2 at 2.94 and 2 at 3.07 Å)", "S2": "2 Sn at 2.57 Å (96° apart) and 3 Ca (2 at 3.09 and 1 at 3.16 Å)", "S3": "3 Sn at 2.60 Å and 2 Ca at 2.94 and 3.69 Å"}, "shortest_distances_of_other_pairs_Å": {"Ca–Ca": 3.81, "Sn–Sn": 3.81, "Ca–Sn": 3.91}, "lowest_mixture_of_other_formulas": [{"formula": "SnS2", "space_group": "P-3m1", "share_of_atoms": 0.6, "formation_energy_eV_per_atom": -0.492, "structure_is_from": "the Materials Project"}, {"formula": "CaS", "space_group": "Fm-3m", "share_of_atoms": 0.4, "formation_energy_eV_per_atom": -2.461, "structure_is_from": "the Materials Project"}], "energy_above_that_mixture_meV_per_atom": 62}, "measured": ["Measured on CaSnS3 (orthorhombic, Pnma): band gap 1.72 eV (film)."], "structure": {"cell": {"a": 8.35, "b": 3.807, "c": 13.662}, "sites": [["Ca", "4c", 0.0592, 0.25, 0.1819], ["Sn", "4c", 0.3222, 0.25, 0.9455], ["S", "4c", 0.2018, 0.25, 0.7815], ["S", "4c", 0.3534, 0.25, 0.5118], ["S", "4c", 0.4838, 0.25, 0.1078]], "relaxed_in": "r²SCAN", "before_relaxation": {"source": "a calculated one from the Alexandria database", "space_group": "Pnma", "cell": {"a": 8.302, "b": 3.839, "c": 13.809}, "sites": [["Ca", "4c", 0.0617, 0.25, 0.1825], ["Sn", "4c", 0.3218, 0.25, 0.9436], ["S", "4c", 0.2005, 0.25, 0.7793], ["S", "4c", 0.3575, 0.25, 0.5088], ["S", "4c", 0.4807, 0.25, 0.1083]]}}, "notes_on_the_results": {"notes": ["Through its 9 S, Ca shares faces with 4 Ca and 1 Sn, edges with 2 Ca and 4 Sn, and corners with 4 Ca and 5 Sn. Through its 6 S, Sn shares a face with 1 Ca, edges with 4 Ca and 4 Sn, and corners with 5 Ca.", "Learned potentials relaxed some other structures of this formula and put them higher, and DFT didn't calculate them, so one may still be lower. The nearest are in space groups I4_1/a and R-3, and are estimated to lie about 5 and 10 meV per atom higher.", "No moments survive from a start with parallel spins.", "The band gap is indirect, from a point near k = (0, 0.18, 0.22) to a point near k = (0.17, 0, 0). The least direct gap lies at a point near k = (0.12, 0, 0). Here k is in the reciprocal axes of the conventional cell."]}, "run_times": {"relaxation_and_ground_state": ["The learned potential PET-MAD, first guess at the structure, which DFT may not use (20 atoms): 15 s on 4 vCPUs (AMD EPYC).", "r²SCAN single point, 3 runs (20 atoms): from 12 s (16 k-points) to 67 s (84 k-points) on 4 vCPUs (Intel Xeon), summing to 1.9 min.", "r²SCAN relaxation (20 atoms, 24 k-points, 6 steps): 11 s on 16 vCPUs (Intel Xeon).", "r²SCAN single point with band energies, 2 runs (20 atoms, 24 k-points): 20 s (bands at 37 k-points) and 22 s (bands at 93 k-points) on 16 vCPUs (Intel Xeon).", "r²SCAN single point with band energies (20 atoms, 24 k-points, bands at 12 k-points): 35 s on 4 vCPUs (Intel Xeon).", "r²SCAN+SOC single point with band energies (20 atoms, 16 k-points, bands at 16 k-points): 23 s on 16 vCPUs (Intel Xeon).", "Together these used 31 vCPU-minutes."]}}